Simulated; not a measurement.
{"formula": "FrMgAuS2", "space_group": "Cmme", "property": "relaxed structure and formation energy", "method": {"name": "r²SCAN+rVV10", "program": "dft", "known_error": "On compounds with a large volume per atom in our tests, it missed measured formation enthalpies by 0.06 eV per atom and volumes by 1.7% on average."}, "notes": ["A learned potential took the relaxation's first steps, and DFT finished it. No distortion of lower symmetry was looked for, except any that an order of spins or orbitals brings, so the crystal may be unstable against one.", "The values with spin–orbit coupling rest on a further run, with no atom moved. All the others leave it out.", "The hull is built from a list of measured and predicted phases of these elements, in the same method. Most of those were relaxed by a learned potential and then loosely by DFT, which in a few left the potential's cell as it was.", "Our list of phases has no other structure of this formula, so none was compared.", "Nearly all the compounds of Fr from which the hull is built are copies of like elements' compounds, so a missing competing phase is likelier than usual.", "Francium has no stable isotope, so this crystal is radioactive.", "The gap in r²SCAN+rVV10 is typically 20 to 30% too narrow, by our tests.", "With spin–orbit coupling a gap in r²SCAN+rVV10 is usually too narrow, so it needn't be nearer the real one than the gap without."], "values": {"formation_energy_eV_per_atom": -1.195, "energy_above_hull_meV_per_atom": 0, "band_gap_eV": 2.4, "gap_is_direct": true, "least_direct_gap_eV": 2.4, "density_g_per_cm3": 6.21, "volume_Å3_per_atom": 27.21, "magnetic_order": "none", "formation_energy_with_spin_orbit_eV_per_atom": -1.189, "band_gap_with_spin_orbit_eV": 2.2, "least_direct_gap_with_spin_orbit_eV": 2.2, "dimensions_of_bonding": 3, "is_polar": false, "nearest_neighbours_Å": {"Au–S": 2.33, "Mg–S": 2.47, "Fr–S": 3.57}, "neighbours": {"Fr": "8 S (2 at 3.57, 2 at 3.78 and 4 at 3.82 Å) and 2 Au at 3.78 Å [FrS₈ cube]", "Mg": "4 S at 2.47 Å [MgS₄ tetrahedron, angles 100 to 121°]", "Au": "2 S at 2.33 Å (180° apart)", "S": "1 Au at 2.33 Å, 2 Mg at 2.47 Å and 4 Fr (1 at 3.57, 1 at 3.78 and 2 at 3.82 Å)"}, "shortest_distances_of_other_pairs_Å": {"Mg–Mg": 3.18, "Au–Au": 3.18, "Mg–Au": 3.42}, "lowest_mixture_of_other_formulas": [{"formula": "FrAuS", "space_group": "Cmcm", "share_of_atoms": 0.6, "formation_energy_eV_per_atom": -0.842, "structure_is_by_analogy": true}, {"formula": "MgS", "space_group": "Fm-3m", "share_of_atoms": 0.4, "formation_energy_eV_per_atom": -1.699, "structure_is_from": "the Materials Project"}], "energy_above_that_mixture_meV_per_atom": -10}, "structure": {"cell": {"a": 6.351, "b": 14.145, "c": 6.057}, "sites": [["Fr", "4g", 0, 0.25, 0.2786], ["Mg", "4a", 0.25, 0, 0], ["Au", "4d", 0, 0, 0.5], ["S", "8m", 0, 0.1032, 0.7999]], "relaxed_in": "r²SCAN+rVV10", "before_relaxation": {"source": "a guess, made by putting other elements into a structure that a learned potential had relaxed, and scaling its cell", "space_group": "Cmme", "cell": {"a": 6.511, "b": 14.273, "c": 6.063}, "sites": [["Fr", "4g", 0, 0.25, 0.2729], ["Mg", "4a", 0.25, 0, 0], ["Au", "4d", 0, 0, 0.5], ["S", "8m", 0, 0.1022, 0.8006]]}}, "notes_on_the_results": {"notes": ["Through its 4 S, Mg shares edges with 2 Mg. That count leaves out Fr and Au.", "The formation energy is relative to bcc Fr (a calculated form, as the solid has never been made), hcp Mg, fcc Au and orthorhombic S₈.", "No moments survive from a start with parallel spins.", "The band gap is direct, at the zone-boundary point k = (0, 1, 0). Here k is in the reciprocal axes of the conventional cell."]}, "run_times": {"relaxation_and_ground_state": ["The learned potential PET-MAD, first guess at the structure, which DFT may not use (10 atoms): 12 s on 4 vCPUs (Intel Xeon).", "r²SCAN+rVV10 single point, 3 runs (10 atoms): from 33 s (24 k-points) to 78 s (36 k-points, spin-polarised) on 4 vCPUs (Intel Xeon), summing to 2.8 min.", "r²SCAN+rVV10 relaxation (10 atoms, 36 k-points, 5 steps): 2.3 min on 4 vCPUs (Intel Xeon).", "r²SCAN+rVV10 single point with band energies (10 atoms, 36 k-points, bands at 63 k-points): 16 s on 16 vCPUs (Intel Xeon).", "r²SCAN+rVV10 single point with band energies (10 atoms, 36 k-points, bands at 4 k-points): 26 s on 4 vCPUs (Intel Xeon).", "r²SCAN+rVV10+SOC single point with band energies, 2 runs (10 atoms, 24 k-points): 53 s (bands at 9 k-points) and 3.1 min (with a search for the band edges over many further k-points) on 16 vCPUs (Intel Xeon).", "Together these used 91 vCPU-minutes."]}}